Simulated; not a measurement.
{"formula": "CsI", "space_group": "Pm-3m", "property": "the electronic and static permittivities, Born charges and optical vibrations at Γ", "method": {"name": "the dielectric response, starting from the crystal as relaxed in B3LYP", "program": "our DFT code", "run_in": "B3LYP", "as_run": ["Our DFT code calculated the response to a field and the vibrations at Γ by perturbation theory in B3LYP, for the relaxed crystal."], "by_quantity": ["birefringence: B3LYP, of the electrons alone, at long wavelengths; in size", "refractive index: B3LYP, of the electrons alone, at long wavelengths"], "in_general": "Perturbation theory gives the electronic permittivity and, except in most magnets, the Born charges. Where it can't take the ground state's functional, another stands in. Harmonic vibrations give the ions' part. Against measurements, r²SCAN's electronic permittivity was typically 5% off (HSE06's 2%), at worst 31% high or 66% low, and the top frequency 3%. Across 120 crystals, r²SCAN's static permittivity was typically 4% off below 20, and 21% above. Our DFT code gives the electrons' response and force constants. A repeat uses VASP. Our own scripts take slopes where runs give only forces or Berry phases, impose symmetry and sum rules, find the modes, and apply Gonze and Lee's formulas."}, "notes": ["Our DFT code calculated the response to a field and the vibrations at Γ by perturbation theory in B3LYP, for the relaxed crystal."], "structure": {"cell": {"a": 4.767}, "sites": [["Cs", "1a", 0, 0, 0], ["I", "1b", 0.5, 0.5, 0.5]], "relaxed_in": "B3LYP", "starting_structure": "a measured one from the Crystallography Open Database"}, "values": {"electronic_permittivity": 2.86, "static_permittivity": 10.3, "refractive_index": 1.692, "birefringence": 0, "lowest_optical_vibration_at_Γ_in_cm⁻¹": 40, "highest_vibration_at_Γ_without_the_longitudinal_shift_in_cm⁻¹": 40, "highest_vibration_at_Γ_with_the_longitudinal_shift_in_cm⁻¹": 76}, "notes_on_the_results": {"notes": ["Electronic permittivity ε∞, with the ions held: 2.86. Well below the gap and above the vibrations, the mean gives a refractive index of 1.692.", "Born charges in e, as means over directions: Cs +1.30, I −1.30.", "Static permittivity, with the ions free and the cell held: 10.3. The ions' part comes from the vibration at 40 cm⁻¹, whose kinetic energy is 51% I and 49% Cs.", "Optical vibrations at Γ, without the longitudinal shift, in cm⁻¹: 40* (×3). Those marked * are infrared-active. With the field that a long polar wave brings, the highest frequency in any direction is 76 cm⁻¹."]}, "run_times": {"this_calculation": ["Our DFT code, B3LYP DFPT Γ-point phonons with their ground state (2 atoms, 5×5×5 k-mesh): 1.9 min on 16 vCPUs (Intel Xeon).", "Our DFT code, B3LYP single point (2 atoms, 3×3×3 k-mesh): 3 s on 16 vCPUs (Intel Xeon).", "Our DFT code, B3LYP DFPT permittivity and Born charges with their ground state, 2 runs (2 atoms): 8 s (3×3×3 k-mesh) and 21 s (5×5×5 k-mesh) on 16 vCPUs (Intel Xeon).", "Together these used 39 vCPU-minutes."]}}